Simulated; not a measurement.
{"formula": "Yb2Pt2Pb", "space_group": "P4/mbm", "property": "plasma frequency and Fermi velocity", "method": {"name": "r²SCAN", "program": "The DFT code and BoltzTraP2 26.3.1", "known_error": "In our tests on 28 metals, its plasma frequencies missed the measured ones by 13% in the median and were mostly too high, most of all in the magnets Fe and FeSn, at 1.7 and 2.6 times the measured."}, "notes": ["BoltzTraP2 interpolated the bands from 616 irreducible k-points. The sums over the Fermi surface are at 300 K, without spin–orbit coupling. The plasma frequency is Drude's, unscreened. All electrons are taken to have one mean free path λ, which isn't calculated. Correlations that make electrons heavier are left out.", "The remaining notes are on the crystal's structure and ground state.", "r²SCAN binds trivalent Yb too weakly, by about 0.6 eV for each Yb atom beyond its usual error, and divalent YbCl₂ by 0.4, in our tests against measurement. It also puts Yb's filled 4f levels too high, which narrows the gap of a compound of divalent Yb or closes it."], "caution": "The crystal's structure or ground state is in some doubt; see the notes after the results.", "values": {"plasma_frequency_eV": 3.17, "rms_fermi_velocity_1e5_m_per_s": 2.72, "resistivity_times_mean_free_path_1e-16_ohm_m2": 15.4, "lowest_plasma_frequency_eV": 3.04, "highest_plasma_frequency_eV": 3.24, "resistivity_times_mean_free_path_along_best_axis_1e-16_ohm_m2": 14.9, "resistivity_times_mean_free_path_along_worst_axis_1e-16_ohm_m2": 16.6}, "structure": {"cell": {"a": 7.698, "c": 3.738}, "sites": [["Yb", "4g", 0.1692, 0.6692, 0], ["Pt", "4h", 0.3713, 0.8713, 0.5], ["Pb", "2b", 0, 0, 0.5]], "relaxed_in": "r²SCAN", "starting_structure": "a calculated one from the Materials Project"}, "ground_state": {"method": "r²SCAN", "program": "dft", "energy_above_hull_meV_per_atom": 13, "magnetic_order": "none", "kind_of_order_is_decided_in_this_method": false}, "notes_on_the_results": {"notes": ["The plasma frequency is 3.24 eV in the ab plane and 3.04 along c, with a root mean square of 3.17. On their own k-mesh, these sums have 1.15 states per eV and atom at the Fermi level.", "The resistivity times λ is 14.9 × 10⁻¹⁶ Ω m² in the ab plane and 16.6 along c, with a harmonic mean of 15.4.", "The remaining notes are on the crystal's structure and ground state.", "The crystal's relaxation began in space group P4_2/mnm with 20 atoms in the primitive cell, and ended within 0.03 Å of the higher symmetry of space group P4/mbm.", "The magnetic order is undecided, since the lowest states are too close to rank with confidence.", "Spin–orbit coupling takes the ground state's density of states at the Fermi level from 1.08 to 2.00 per eV per atom. So large a change may come from a sharp peak, and is then unreliable."]}, "run_times": {"this_property": ["r²SCAN single point with band energies (10 atoms, 192 k-points, bands at 48 k-points): 22 s on 4 vCPUs (AMD EPYC).", "r²SCAN single point with band energies, 6 runs (10 atoms, 192 k-points): from 8 s (bands at 106 k-points) to 27 s (bands at 616 k-points) on 16 vCPUs, summing to 1.8 min.", "BoltzTraP2, band interpolation and Boltzmann transport, 4 runs (10 atoms, 32 bands): from 13 s (106 irreducible k-points) to 29 s (616 irreducible k-points) on 4 vCPUs (Intel Xeon), summing to 82 s.", "Together these used 36 vCPU-minutes."]}}